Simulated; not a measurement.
{"formula": "Sc4AgGa3", "space_group": "P4/mmm", "property": "phonon-limited electrical resistivity", "method": {"name": "Harmonic phonons and their coupling to the electrons by linear response in r²SCAN, without spin–orbit coupling, and then the Boltzmann equation, whose result our own script scales to the converged plasma energy", "program": "dft", "known_error": "In our tests it gave 0.35 to 1.6 times the measured resistivities of 37 compounds, and typically 0.85 times."}, "notes": ["The mesh of phonons stands for a supercell 12 Å wide. The electrons' smearing of 0.4 eV, with which the phonons were calculated, can hide a weak charge-density wave. For the sums over the Fermi surface, the phonons and their coupling were interpolated onto a much denser mesh.", "The resistivity that is given without an axis is the inverse of the conductivity's mean over directions, the mean free path is a mean too, and the plasma energy a root mean square.", "Spin fluctuations are left out, and if they are strong here they would add to the resistivity.", "In our tests on 20 superconductors, λ in r²SCAN was typically 1.5 times the value inferred from experiment."], "caution": "Some of these results are doubtful; see the notes after them.", "structure": {"cell": {"a": 4.735, "c": 6.786}, "sites": [["Sc", "4i", 0, 0.5, 0.2532], ["Ag", "1a", 0, 0, 0], ["Ga", "1b", 0, 0, 0.5], ["Ga", "1c", 0.5, 0.5, 0], ["Ga", "1d", 0.5, 0.5, 0.5]], "relaxed_in": "r²SCAN", "starting_structure": "a calculated one from the Alexandria database"}, "values": {"resistivity_300K_microohm_cm": 49, "resistivity_by_axis_300K_microohm_cm": {"a": 50, "c": 46}, "resistivity_rise_300K_percent_per_K": 0.35, "resistivity_77K_microohm_cm": 9.2, "resistivity_of_8nm_wire_along_best_of_three_axes_300K_microohm_cm": 68, "current_weighted_mean_free_path_300K_nm": 4.6, "drude_lifetime_300K_fs": 12, "electronic_thermal_conductivity_by_wiedemann_franz_300K_W_per_m_K": 15, "plasma_energy_eV": 2.9, "plasma_energy_by_axis_eV": {"a": 2.9, "c": 3.0}, "root_mean_square_fermi_speed_1e6_m_per_s": 0.32, "states_of_both_spins_at_fermi_level_per_eV_per_atom": 0.62, "electron_phonon_coupling_lambda": 0.3, "transport_electron_phonon_coupling": 0.38, "phonon_energy_below_which_half_of_the_transport_coupling_lies_meV": 9.5, "phonon_energy_below_which_half_of_the_resistivity_at_77K_lies_meV": 5.9}, "ground_state": {"method": "r²SCAN", "program": "dft", "energy_above_hull_meV_per_atom": 28, "magnetic_order": "none"}, "notes_on_the_results": {"notes": ["The density of states is averaged over much less than 0.1 eV, and a mean over that range differs from it.", "In μΩ cm, the resistivity is 1207 times the transport coupling, λ_tr, over the square of the plasma energy in eV, times 0.97 for how fully 300 K excites the phonons, and times 0.93 for the rest: the current favours the states that scatter least, and the bands change within kT of the Fermi level. The rise with temperature and the value at 77 K are by Ziman's formula, which at 77 K lay 10 to 80% above the full Boltzmann equation in our tests.", "The wire is a square one along c, the best of three directions at right angles, whose walls scatter every electron diffusely. Wires in other directions may differ: in our two tests on cubic metals, they gave up to 7% more in NiAl, and about twice as much in ReO₃.", "The mean free path isn't scaled to the converged plasma energy, and its convergence with the mesh for the Fermi surface wasn't checked. With an eighth of the points on the mesh for the Fermi surface, the resistivity comes out 4% lower, and changes by up to 5% along single directions, and the wire's differs by 1%. The full mesh's density of states is within 3% of the converged one. The phonons' own mesh wasn't refined. At q = (0, 0, 0.5), q = (0.5, 0, 0.5) and q = (0.5, 0.5, 0.5) in the reciprocal axes of the cell that is given, where a distortion would double the primitive cell, the phonons are merely interpolated, so an instability there could be missed."]}, "run_times": {"this_property": ["r²SCAN single point, 2 runs (8 atoms): 6 s (64 k-points) and 27 s (576 k-points) on 4 vCPUs (Intel Xeon).", "r²SCAN relaxation (8 atoms, 256 k-points, 2 steps): 22 s on 4 vCPUs (Intel Xeon).", "r²SCAN DFPT electron–phonon coupling with its ground state, Boltzmann resistivity and Eliashberg equations (8 atoms, 216 k-points, 8-point q-mesh, 4,096-point fine k- and q-mesh): 34 min on 60 vCPUs (Intel Xeon).", "Together these used 34 vCPU-hours."]}}